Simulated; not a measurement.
{"formula": "TaCoRu2", "space_group": "P4/mmm", "property": "altermagnetism and spin splitting", "method": {"name": "r²SCAN", "program": "dft", "known_error": "Its classing of a given order agreed with a second analysis for all 137 antiferromagnets in our tests, so it is as sure as the calculated order and structure."}, "notes": ["The values leave out spin–orbit coupling.", "The remaining notes are on the crystal's structure and ground state.", "r²SCAN puts the magnetic metals Cr, Fe and Co too low in energy beside many of their compounds, so one that has been made can seem unstable, most of all where that element is among its competing phases.", "r²SCAN can give a metal moments that are too large, or that the real one lacks, and can choose the wrong order."], "caution": "The crystal's structure or ground state is in some doubt; see the notes after the results.", "values": {"is_altermagnet": false, "largest_spin_moment_within_a_sphere_μB": 1.41}, "structure": {"cell": {"a": 3.845, "c": 3.732}, "sites": [["Ta", "1a", 0, 0, 0], ["Co", "1c", 0.5, 0.5, 0], ["Ru", "2e", 0, 0.5, 0.5]], "relaxed_in": "r²SCAN", "starting_structure": "a calculated one from the Alexandria database"}, "ground_state": {"method": "r²SCAN", "program": "dft", "energy_above_hull_meV_per_atom": 98, "magnetic_order": "antiferromagnetic"}, "notes_on_the_results": {"notes": ["In the calculated order, spins are parallel out to 3.73 Å, and opposed in half of the Co–Co pairs at 3.84 Å and in half at 5.36 Å. The real crystal's pattern can be another.", "It isn't an altermagnet, since a translation takes one spin's atoms to the other's, which makes the two spins' bands the same at every k-point. None of the orders that were searched is one.", "The remaining notes are on the crystal's structure and ground state.", "In its magnetic order, a distortion strains the crystal by up to 0.5%, which is averaged out in the structure that is given."]}}